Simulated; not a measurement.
{"formula": "PuAl3", "space_group": "R-3m", "property": "Bader charges", "method": {"name": "r²SCAN, with Bader's analysis of the density", "program": "our DFT code", "known_error": "In our tests on over 100 crystals, our DFT code's and VASP's mean charges of an element differed by 0.01 e in the median, and by about 0.3 e at most, in perchlorates, where our DFT code's match a calculation with all the electrons."}, "notes": ["Sites are numbered by element in the order of the structure's list, and are given only where an element's atoms differ by 0.05 e or more.", "A range is over the atoms of one site, which the magnetic order or its distortion makes unlike.", "A Bader charge is not an oxidation state: in a salt it's usually smaller, and in an alloy it also counts how the atoms share the space.", "Our own script averages the atoms' charges, and gives any maximum of the density on a bond between two like atoms of a non-metal or metalloid to those atoms.", "Electrons between the atoms, as in an electride, count as an atom's unless the density has a maximum there.", "The values leave out spin–orbit coupling.", "The remaining notes are on the crystal's structure and ground state.", "A partly filled 5f shell has several states in r²SCAN, and a calculation can end in one that is up to 0.1 eV per atom above the lowest, with another gap and another ranking of the magnetic orders. In our tests, r²SCAN's volumes for metals with moments on plutonium ran from 6% too small to 10% too large.", "The ground state's moments on plutonium are the spins alone, without the orbital moments that spin–orbit coupling brings. The real moments on plutonium, and their order, may be quite different, and in many such metals they vanish.", "DFT can miss strong correlation in the 5f bands of plutonium, so the real states at the Fermi level may be quite different.", "r²SCAN can give a metal moments that are too large, or that the real one lacks, and can choose the wrong order."], "caution": "The crystal's structure or ground state is in some doubt; see the notes after the results.", "values": {"mean_charges_e": {"Pu": 0.61, "Al": -0.2}, "charges_of_unlike_sites_e": {"Al1": {"from": -0.16, "to": -0.1}, "Al2": -0.24}, "mean_basin_volumes_Å3": {"Pu": 22.7, "Al": 18.1}}, "structure": {"cell": {"a": 6.128, "c": 21.294}, "sites": [["Pu", "3a", 0, 0, 0], ["Pu", "6c", 0, 0, 0.2192], ["Al", "9e", 0.5, 0, 0], ["Al", "18h", 0.1522, 0.8478, 0.556]], "relaxed_in": "r²SCAN", "starting_structure": "a calculated one from the Materials Project"}, "ground_state": {"method": "r²SCAN", "program": "our DFT code", "energy_above_hull_meV_per_atom": 4, "magnetic_order": "antiferromagnetic"}, "notes_on_the_results": {"notes": ["The remaining notes are on the crystal's structure and ground state.", "In its magnetic order, a distortion strains the crystal by up to 0.9% and shifts atoms by up to 0.04 Å, which is averaged out in the structure that is given."]}, "run_times": {"this_property": ["Our DFT code, r²SCAN single point with Bader charges (24 atoms, 200 k-points, spin-polarised): 2.6 min on 16 vCPUs (AMD EPYC)."]}}